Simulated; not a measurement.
{"formula": "Co6GaAl5", "space_group": "Cmmm", "property": "shifts of the vibrations at Γ with pressure", "method": {"name": "harmonic modes at Γ, from force constants by displacements in r²SCAN, in cells with 2% less and more volume, with the shape and atoms relaxed, in the same magnetic order", "program": "The DFT code, with our own scripts for the modes and their slopes", "known_error": "In our only test on a metal, Sb, the slope was nearly twice the measured one, while in 14 insulators without moments, half of 62 measured slopes, all under 10 cm⁻¹ per GPa, were met within 0.4."}, "notes": ["A Grüneisen parameter is −d ln ν/d ln V, and a slope is that times the frequency over the bulk modulus, both at zero pressure and 0 K.", "In our tests, two codes' Grüneisen parameters differed by up to 0.15 for lines above 170 cm⁻¹, and mostly by up to 0.4 for those from 90 to 150, and none under 90 was compared. For a line near 90 cm⁻¹ that pressure softens fast, they were −5.9 and −4.4.", "In our tests on 20 non-magnetic metals in r²SCAN, 1.5 times the k-points along each axis changed the highest line's Grüneisen parameter by 3% or less in 18, and by 10 and 14% in the other two.", "The magnetic order lowers the symmetry, and so splits some lines. Their means are given.", "The k-points can move a metal's low modes far: in our tests a denser mesh raised one by half in one metal, and made a large imaginary one real in another.", "The remaining notes are on the crystal's structure and ground state.", "r²SCAN can give a metal moments that are too large, or that the real one lacks, and can choose the wrong order."], "caution": "Some of these results are doubtful; see the notes after them.", "structure": {"cell": {"a": 4.032, "b": 12.099, "c": 5.622}, "sites": [["Co", "4k", 0, 0, 0.2498], ["Co", "8n", 0, 0.3334, 0.2501], ["Ga", "2b", 0.5, 0, 0], ["Al", "2c", 0.5, 0, 0.5], ["Al", "4i", 0, 0.1678, 0], ["Al", "4j", 0, 0.1669, 0.5]], "relaxed_in": "r²SCAN", "starting_structure": "a calculated one from the Alexandria database"}, "values": {"highest_mode_slope_cm-1_per_GPa": 3.6, "highest_mode_gruneisen_parameter": 1.5, "least_gruneisen_parameter_of_modes_from_50_cm-1": 1.4, "modes": [{"frequency_cm-1": 148, "symmetry": "B3u", "allowed_in": "infrared", "gruneisen_parameter": 1.4, "slope_cm-1_per_GPa": 1.2, "kinetic_energy_and_motion": "Co 56%, Ga 32%"}, {"frequency_cm-1": 169, "symmetry": "B1g", "allowed_in": "Raman", "gruneisen_parameter": 1.4, "slope_cm-1_per_GPa": 1.4, "kinetic_energy_and_motion": "Co 76%, Al 24%"}, {"frequency_cm-1": 194, "symmetry": "B2u", "allowed_in": "infrared", "gruneisen_parameter": 1.57, "slope_cm-1_per_GPa": 1.8, "kinetic_energy_and_motion": "Ga 59%, Co 36%"}, {"frequency_cm-1": 195, "symmetry": "B1u", "allowed_in": "infrared", "gruneisen_parameter": 1.5, "slope_cm-1_per_GPa": 1.7, "kinetic_energy_and_motion": "Ga 51%, Co 40%"}, {"frequency_cm-1": 210, "symmetry": "B3g", "allowed_in": "Raman", "gruneisen_parameter": 1.69, "slope_cm-1_per_GPa": 2.0, "kinetic_energy_and_motion": "Co 97%"}, {"frequency_cm-1": 212, "symmetry": "B2g", "allowed_in": "Raman", "gruneisen_parameter": 1.71, "slope_cm-1_per_GPa": 2.1, "kinetic_energy_and_motion": "Co 100%"}, {"frequency_cm-1": 217, "symmetry": "B3g", "allowed_in": "Raman", "gruneisen_parameter": 1.48, "slope_cm-1_per_GPa": 1.8, "kinetic_energy_and_motion": "Co 94%"}, {"frequency_cm-1": 219, "symmetry": "B1u", "allowed_in": "infrared", "gruneisen_parameter": 1.6, "slope_cm-1_per_GPa": 2.0, "kinetic_energy_and_motion": "Co 86%"}, {"frequency_cm-1": 228, "symmetry": "Ag", "allowed_in": "Raman", "gruneisen_parameter": 1.67, "slope_cm-1_per_GPa": 2.2, "kinetic_energy_and_motion": "Co 84%, Al 16%"}, {"frequency_cm-1": 231, "symmetry": "B2u", "allowed_in": "infrared", "gruneisen_parameter": 1.56, "slope_cm-1_per_GPa": 2.1, "kinetic_energy_and_motion": "Co 89%"}, {"frequency_cm-1": 233, "symmetry": "B3g", "allowed_in": "Raman", "gruneisen_parameter": 1.55, "slope_cm-1_per_GPa": 2.1, "kinetic_energy_and_motion": "Co 92%"}, {"frequency_cm-1": 234, "symmetry": "Ag", "allowed_in": "Raman", "gruneisen_parameter": 1.56, "slope_cm-1_per_GPa": 2.1, "kinetic_energy_and_motion": "Co 93%"}, {"frequency_cm-1": 238, "symmetry": "B2g", "allowed_in": "Raman", "gruneisen_parameter": 1.9, "slope_cm-1_per_GPa": 2.6, "kinetic_energy_and_motion": "Co 100%"}, {"frequency_cm-1": 240, "symmetry": "Au", "allowed_in": "neither Raman nor infrared", "gruneisen_parameter": 1.84, "slope_cm-1_per_GPa": 2.5, "kinetic_energy_and_motion": "Co 100%"}, {"frequency_cm-1": 241, "symmetry": "B3u", "allowed_in": "infrared", "gruneisen_parameter": 1.74, "slope_cm-1_per_GPa": 2.4, "kinetic_energy_and_motion": "Ga 51%, Co 28%, Al 21%"}, {"frequency_cm-1": 250, "symmetry": "B1u", "allowed_in": "infrared", "gruneisen_parameter": 1.71, "slope_cm-1_per_GPa": 2.5, "kinetic_energy_and_motion": "Co 68%, Ga 20%"}, {"frequency_cm-1": 258, "symmetry": "B2u", "allowed_in": "infrared", "gruneisen_parameter": 1.76, "slope_cm-1_per_GPa": 2.6, "kinetic_energy_and_motion": "Co 56%, Ga 23%, Al 21%"}, {"frequency_cm-1": 261, "symmetry": "Ag", "allowed_in": "Raman", "gruneisen_parameter": 1.71, "slope_cm-1_per_GPa": 2.5, "kinetic_energy_and_motion": "Co 100%"}, {"frequency_cm-1": 299, "symmetry": "B3g", "allowed_in": "Raman", "gruneisen_parameter": 1.47, "slope_cm-1_per_GPa": 2.5, "kinetic_energy_and_motion": "Al 91%"}, {"frequency_cm-1": 315, "symmetry": "B3u", "allowed_in": "infrared", "gruneisen_parameter": 1.52, "slope_cm-1_per_GPa": 2.7, "kinetic_energy_and_motion": "Al 88%"}, {"frequency_cm-1": 318, "symmetry": "B2u", "allowed_in": "infrared", "gruneisen_parameter": 1.61, "slope_cm-1_per_GPa": 2.9, "kinetic_energy_and_motion": "Al 78%, Co 17%"}, {"frequency_cm-1": 329, "symmetry": "B1u", "allowed_in": "infrared", "gruneisen_parameter": 1.61, "slope_cm-1_per_GPa": 3.0, "kinetic_energy_and_motion": "Al 71%, Co 26%"}, {"frequency_cm-1": 342, "symmetry": "B3u", "allowed_in": "infrared", "gruneisen_parameter": 1.64, "slope_cm-1_per_GPa": 3.2, "kinetic_energy_and_motion": "Al 77%, Co 23%"}, {"frequency_cm-1": 345, "symmetry": "B2u", "allowed_in": "infrared", "gruneisen_parameter": 1.7, "slope_cm-1_per_GPa": 3.4, "kinetic_energy_and_motion": "Al 74%, Co 25%"}, {"frequency_cm-1": 353, "symmetry": "B1g", "allowed_in": "Raman", "gruneisen_parameter": 1.52, "slope_cm-1_per_GPa": 3.1, "kinetic_energy_and_motion": "Al 100%"}, {"frequency_cm-1": 361, "symmetry": "B1u", "allowed_in": "infrared", "gruneisen_parameter": 1.62, "slope_cm-1_per_GPa": 3.4, "kinetic_energy_and_motion": "Al 80%, Co 16%"}, {"frequency_cm-1": 363, "symmetry": "Ag", "allowed_in": "Raman", "gruneisen_parameter": 1.71, "slope_cm-1_per_GPa": 3.5, "kinetic_energy_and_motion": "Al 84%, Co 16%"}, {"frequency_cm-1": 365, "symmetry": "B2u", "allowed_in": "infrared", "gruneisen_parameter": 1.74, "slope_cm-1_per_GPa": 3.6, "kinetic_energy_and_motion": "Al 88%"}, {"frequency_cm-1": 368, "symmetry": "Ag", "allowed_in": "Raman", "gruneisen_parameter": 1.8, "slope_cm-1_per_GPa": 3.8, "kinetic_energy_and_motion": "Al 92%"}, {"frequency_cm-1": 371, "symmetry": "B3u", "allowed_in": "infrared", "gruneisen_parameter": 1.74, "slope_cm-1_per_GPa": 3.7, "kinetic_energy_and_motion": "Al 77%, Co 22%"}, {"frequency_cm-1": 382, "symmetry": "B1g", "allowed_in": "Raman", "gruneisen_parameter": 1.73, "slope_cm-1_per_GPa": 3.8, "kinetic_energy_and_motion": "Al 76%, Co 24%"}, {"frequency_cm-1": 387, "symmetry": "B3g", "allowed_in": "Raman", "gruneisen_parameter": 1.6, "slope_cm-1_per_GPa": 3.5, "kinetic_energy_and_motion": "Al 92%"}, {"frequency_cm-1": 422, "symmetry": "B1u", "allowed_in": "infrared", "gruneisen_parameter": 1.5, "slope_cm-1_per_GPa": 3.6, "kinetic_energy_and_motion": "Al 98%"}], "bulk_modulus_GPa": 175, "percent_change_of_axes_for_1_percent_of_volume": {"a": 0.35, "b": 0.35, "c": 0.3}}, "ground_state": {"method": "r²SCAN", "program": "dft", "energy_above_hull_meV_per_atom": 0, "magnetic_order": "antiferromagnetic"}, "notes_on_the_results": {"notes": ["If it's really a metal, free electrons largely hide the infrared lines.", "A separate calculation of its harmonic spectrum, by frozen waves, found no imaginary mode at its own wavevectors.", "The remaining notes are on the crystal's structure and ground state.", "In its magnetic order, a distortion strains the crystal by up to 1.5%, which is averaged out in the structure that is given."]}, "run_times": {"this_property": ["r²SCAN relaxation in a fixed cell, 7 runs (24 atoms, 336 k-points, spin-polarised): from 34 s (1 step) to 77 s (3 steps) on 16 vCPUs (AMD EPYC), summing to 6.3 min.", "r²SCAN finite-difference Γ-point phonons with their ground state, 3 runs (24 atoms, 336 k-points, spin-polarised): 91 min to 4.8 h each on 16 vCPUs, summing to 9.9 h.", "Together these used 160 vCPU-hours."]}}